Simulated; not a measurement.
{"material": "amorphous Hf₀.₇Lu₀.₃O₁.₈₅ on monolayer MoSe₂", "family": "amorphous insulators on monolayer channels", "design": {"channel": "MoSe2", "host": "Hf", "guest": "Lu", "share": 0.3, "nitrogen": 0}, "what": "band alignment of amorphous Hf₀.₇Lu₀.₃O₁.₈₅ and monolayer MoSe₂, as the mean of 16 stacks", "method": "A stack is periodic, with one perfect trigonal prismatic sheet of 12 formula units between the two faces of a film of the insulator. The film was melted and quenched alone by the learned potential PET-MAD, with every mass set to 25 u, and four hydrogens on each face, which extra anions balance (two H₂O in an oxide). Restraints kept it within 21 Å, the anions apart, and each hydrogen on an anion near its face. That potential, with D3's dispersion, laid the sheet on the film and set the stack's height. Then r²SCAN+rVV10 relaxed its atoms for up to about eight steps at Γ, and r²SCAN at one other k-point lined up the sheet and the film's middle by the potentials at their atoms. The insulator's edges are medians over 6 cells of the glass alone, which PET-MAD quenched and r²SCAN relaxed. They are from PBE0 with 1/ε∞ of exact exchange, in one snapshot of PET-MAD's zero-point and 300 K vibrations. The sheet is cut from the 2H crystal, as r²SCAN+rVV10 relaxes that. Its edges are the free sheet's in HSE06, each moved as spin–orbit coupling moves r²SCAN's. The code is our DFT code, but for the crystal, the spin–orbit shifts and the glass's ε∞, which are VASP's. The optical permittivity is from r²SCAN in VASP.", "check_against_measurements": {"summary": "This method failed its check, against 20 barriers for holes by photoemission on MoS₂ and WS₂ of one or more layers. A change of insulator was 1.31 eV off (root mean square), where 0.5 was allowed and predicting no change gives 1.28. The values were 1.0 eV off, and the worst, one each of TiO₂ and ZnO, 2.5 eV. Three changes of channel on silica were 0.95 eV off, against 0.57. Six conduction edges by internal photoemission were from 0.4 eV too low to 1.4 eV too high. These figures are from before hydrogen was tethered to the anions in the melt. The channel's gap, which the barrier for electrons subtracts, is unchecked, as are the density, the permittivity and the bonds.", "properties": {}}, "caveats": ["The barriers rest on the dipoles of the film's faces, which the potential and the assumed amount of hydrogen set, and the standard errors leave that out. The potential feels no long-range field, and nothing keeps a film unpolarised. So a stack's barriers are for the film's middle, between faces whose own can differ by 2 eV. An insulator that is grown on a sheet may meet it quite differently, and its screening of the sheet's gap isn't included.", "A stack has a gap if r²SCAN gives it over 0.3 eV at its one k-point. The others are averaged in, and the mean is unsound if they are the majority.", "By our own rule, a cell is partly crystallised if its cations' strongest Bragg peak is over half a perfect crystal's. Glassy ones have 0.15 to 0.4 of it, and some lie between.", "The hybrid's gaps of these glasses can miss those of real films by about 2 eV either way. Silica's is 9.9 eV against a measured 8.9 (Afanas'ev and Stesmans, 2000).", "The quick quench leaves defects in some films, such as molecules of water, or silicon with under four anions."], "percent_of_stacks_with_a_gap": 100.0, "channel_gap_ev": 1.799, "values": {"electron_barrier_ev": 2.2, "hole_barrier_ev": 2.101, "insulator_gap_ev": 6.101, "density_g_cm3": 9.115, "optical_permittivity": 4.019}, "standard_errors_of_sampling": {"electron_barrier_ev": 0.105, "hole_barrier_ev": 0.12, "insulator_gap_ev": 0.11, "density_g_cm3": 0.141, "optical_permittivity": 0.059}, "standard_deviation_between_stacks_ev": 0.339, "with_the_glass_edges_from": {"r2scan": {"electron_barrier_ev": 1.616, "hole_barrier_ev": 1.077}, "hse06": {"electron_barrier_ev": 1.968, "hole_barrier_ev": 1.808}, "dielectric_dependent_pbe0_at_rest": {"electron_barrier_ev": 2.345, "hole_barrier_ev": 2.214}}, "partly_crystallised_but_counted_with_the_rest": {"stacks": "1 of 16", "cells_of_the_glass": "0 of 6"}, "estimate_for_four_sheets": {"how": "No such stack was calculated. Four free sheets' edges are placed by the potentials at their outermost sheet's atoms, in the monolayer's line-up. They are from a 6×6 k-mesh, which can widen the gap by about 0.1 eV.", "electron_barrier_ev": 2.239, "hole_barrier_ev": 2.322, "channel_gap_ev": 1.539}, "definitions": "The barrier for holes is the channel's valence edge less the insulator's, and that for electrons is the insulator's conduction edge less the channel's. By our own rule, the glass's valence edge passes over one filled level for every 20 anions, which in oxides usually puts it 0.2 to 0.7 eV under the highest, and with nitrogen can put it further. Its conduction edge passes over up to as many empty levels that are spread over fewer than ten atoms.", "run_times": ["r²SCAN and HSE06 on the channel in our DFT code, 2 runs (3 to 12 atoms): 10 to 58 s each on 16 vCPUs (AMD EPYC).", "melt, quench and vibrations of the glass with PET-MAD, 6 runs (97 atoms): 1,562 to 2,015 s each on 4 vCPUs (AMD EPYC).", "r²SCAN relaxation of the glass in our DFT code, 6 runs (97 atoms): 125 to 621 s each on 16 vCPUs (AMD EPYC, Intel Xeon).", "levels of the glass in our DFT code, once with HSE06 and twice with dielectric-dependent PBE0, 6 runs (97 atoms): 399 to 731 s each on 16 vCPUs (AMD EPYC, Intel Xeon).", "melt and quench of the film with PET-MAD, 16 runs (126 atoms): 710 to 1,511 s each on 4 vCPUs (AMD EPYC, Intel Xeon).", "relaxation of the sheet on the film with PET-MAD and D3, 16 runs (162 atoms): 271 to 607 s each on 4 vCPUs (AMD EPYC, Intel Xeon).", "r²SCAN+rVV10 relaxation of the stack in our DFT code, 16 runs (162 atoms): 100 to 324 s each on 16 vCPUs (AMD EPYC, Intel Xeon)."]}